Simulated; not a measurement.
{"formula": "K2AgSb3O9", "space_group": "Pn-3", "property": "point defect", "of": {"defect": "Ag on K's site"}, "method": {"name": "r²SCAN supercell at one k-point, searched from several starting structures in PBEsol, corrected for its size, and set against HSE06's band edges", "program": "VASP 6.6.1, with our DFT code for the band edges and the permittivity, and pydefect 0.10.1 for the correction"}, "notes": ["Where Ag has a partly filled d or f shell, its levels are less sure, since r²SCAN misplaces such a shell.", "O₂ is taken as no richer than at 1000 K and 1 bar, and all else is at 0 K.", "An electron that might trap itself beside it wasn't sought. Only the nearest neighbours are listed, so longer bonds may be left out. HSE06 often makes so wide a gap too narrow, by a few tenths of an eV or, in the widest, by over 2 eV, so levels may lie further from one edge or both than is given, and one just inside the true gap may be missed. The edges' error also passes into the formation energies of charged states, and of those with a shallow or localised carrier.", "The remaining notes are on the crystal's structure and ground state.", "r²SCAN puts Cu's and Ag's filled d levels too high, so such a compound's gap is typically 0.8 to 1.5 eV too narrow, and can close.", "With spin–orbit coupling a gap in r²SCAN is usually too narrow, so it needn't be nearer the real one than the gap without."], "caution": "Some of these results are doubtful; see the notes after them.", "structure": {"origin_choice": 2, "cell": {"a": 9.528}, "sites": [["K", "8e", 0.3976, 0.3976, 0.3976], ["Ag", "4b", 0, 0, 0], ["Sb", "12g", 0.0912, 0.75, 0.25], ["O", "12f", 0.612, 0.25, 0.25], ["O", "24h", 0.0393, 0.0897, 0.7506]], "relaxed_in": "r²SCAN", "starting_structure": "a guess, made by putting other elements into another crystal's structure, and relaxing or resizing it with learned potentials"}, "values": {"host_band_gap_eV": 2.92, "stable_charges": [0], "transition_levels": [], "formation_energy_with_fermi_level_at_valence_band_top_eV": {"0": 0.28}, "formation_energy_with_fermi_level_in_mid_gap_eV": 0.28, "growth_for_these_energies": {"favours_the_defect": "most", "chemical_potentials_from_elements_at_0_K_eV": {"Ag": 0.0, "K": -3.16}, "in_equilibrium_with": ["elemental Ag", "O₂ gas at 1000 K and 1 bar", "solid KSb₅O₁₃ from the Materials Project"]}, "opposite_growth": {"chemical_potentials_from_elements_at_0_K_eV": {"Ag": -0.02, "K": -3.14}, "in_equilibrium_with": ["solid KSbO₃ from the Materials Project"], "adds_to_formation_energy_eV": 0.04}}, "ground_state": {"method": "r²SCAN", "program": "our DFT code", "energy_above_hull_meV_per_atom": 0, "magnetic_order": "none"}, "notes_on_the_results": {"notes": ["Charges from +2 to −2 were calculated, in a supercell of 60 atoms whose images lie 9.5 Å apart. There, at one mean-value k-point, away from Γ, VASP relaxed 15 defect structures with PBEsol, and then, with r²SCAN, the best at each charge that the defect held. A relaxation stops, often at its first step in the second functional, once it is predicted to gain under 4 meV more in the first or 8 meV in the second, and that gain is counted. One that runs out of steps may have up to 50 meV left. The size correction (after Kumagai and Oba) uses a static permittivity of 9.4.", "Aligned by the mean electrostatic potential, HSE06's valence-band top lies 0.93 eV below r²SCAN's, and its conduction-band bottom 0.31 eV above r²SCAN's, whose gap is 1.67 eV with the supercell's settings. These values leave out spin–orbit coupling, which narrows the ground state's gap by 0.10 eV. Unless it is said below, a deep level stays put while those edges move, so its depth changes by that edge's shift.", "At a charge of 0, it has 6 O at 2.45 to 2.93 Å, where K had 6 O at 2.68 to 2.85 Å, and lies 0.4 Å off the site. At a charge of +1 the defect has the localised hole. 68% of its orbital is on one Ag, with 26% in all on four O nearby. The Ag's 6 bonds to O, of 2.52 to 2.59 Å, change by between −0.23 and +0.15 Å.", "The following capture's numbers are only for information, and aren't settled, since the energy of one of its two charges isn't. At a charge of +1 the defect can capture an electron from the conduction-band bottom, which frees 2.04 eV. The atoms then move, by 3.7 amu^½ Å in mass-weighted distance, and give 0.91 eV to phonons, so the emission peaks at 1.13 eV. Of that relaxation, 0.31 eV is the correction for the cell's size, mostly for the ions' polarisation beyond it. The motion and its forces are only those within the cell. By the forces that set off that motion, the phonons' mean energy is 52 meV, and so the Huang–Rhys factor is 18. That makes the band 0.51 eV wide at half its height in the cold, and 0.59 eV at 300 K. The two states' parabolas cross 0.35 eV up, which is the classical barrier to capture without light. Any error in HSE06's gap passes into these energies.", "A hole traps itself beside it by 0.88 eV, and in the perfect crystal by 0.88 eV, so the defect hardly binds it, and the energy and levels at a charge of +1 aren't counted.", "These numbers aren't settled, and are only for information. With the Fermi level at the valence-band top, the formation energy came out at −0.60 eV at a charge of +1. A localised carrier's energy is from an orbital of the distorted cell without it, and moves with its band edge from r²SCAN to HSE06. Counted from the valence-band top, the runs put the level (+1/0) at 0.88 eV.", "The remaining notes are on the crystal's structure and ground state.", "The ground state's band edges weren't searched for again with spin–orbit coupling, so its gap with that may be too wide."], "on_the_method": {"known_error": "This sort of defect wasn't checked systematically, but donors' levels deeper than 0.1 eV were 0.4 eV from measured ones on average, and anion vacancies' 0.6 eV; formation energies were 0.5 eV off for Schottky and Frenkel pairs, nearly all in halides, and a like calculation of neutral oxygen vacancies was 0.8 eV off."}}, "run_times": {"this_property": ["Our DFT code, r²SCAN single point (60 atoms, 3×3×3 k-mesh): 11 s on 16 vCPUs (Intel Xeon).", "Our DFT code, HSE06 single point (60 atoms, 2×2×2 k-mesh): 3.0 min on 32 vCPUs (Intel Xeon).", "Our DFT code, r²SCAN single point with band energies (60 atoms, 3×3×3 k-mesh, bands at 4 k-points): 13 s on 16 vCPUs (Intel Xeon).", "Our DFT code, r²SCAN DFPT Γ-point phonons, permittivity and Born charges with their ground state (60 atoms, 3×3×3 k-mesh, further k-points of its own for the field's response): 6.6 min on 16 vCPUs (Intel Xeon).", "pydefect, finite-size charge corrections, 17 runs: 2 to 4 s each on 4 vCPUs (Intel Xeon), summing to 42 s.", "Its runs, timed or not, include those on the perfect crystal, and any on an element, but not those behind its hull of competing phases."]}}